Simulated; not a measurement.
{"material": "amorphous Al₀.₇Hf₀.₃O₁.₂N₀.₃ on monolayer MoS₂", "family": "amorphous insulators on monolayer channels", "design": {"channel": "MoS2", "host": "Al", "guest": "Hf", "share": 0.3, "nitrogen": 0.2}, "what": "one cell of amorphous Al₀.₇Hf₀.₃O₁.₂N₀.₃", "formula": "Al32Hf14N14O55", "method": "Quenched from the melt with the learned potential PET-MAD, which also gave the vibrations, and relaxed with its cell in r²SCAN (our DFT code). The gap with vibrations is from one snapshot, so its difference from the gap at rest is noisy. A gap is at Γ. It passes over one filled level for every 20 anions, and up to as many empty ones that are spread over fewer than ten atoms. Our DFT code is version 0.2.0, and VASP is version 6.6.1, in our patched build r10. PET-MAD gives forces in two ways, as the gradient of its energy and by a quicker direct prediction, which needn't agree with it. This cell was quenched with the gradient, and the glasses in the method's own check against measurements with the direct forces. The optical permittivity is from r²SCAN in VASP.", "check_against_measurements": {"summary": "This method failed its check, against 20 barriers for holes by photoemission on MoS₂ and WS₂ of one or more layers. A change of insulator was 1.31 eV off (root mean square), where 0.5 was allowed and predicting no change gives 1.28. The values were 1.0 eV off, and the worst, one each of TiO₂ and ZnO, 2.5 eV. Three changes of channel on silica were 0.95 eV off, against 0.57. Six conduction edges by internal photoemission were from 0.4 eV too low to 1.4 eV too high. These figures are from before hydrogen was tethered to the anions in the melt. The channel's gap, which the barrier for electrons subtracts, is unchecked, as are the density, the permittivity and the bonds.", "properties": {}}, "caveats": ["By our own rule, a cell is partly crystallised if its cations' strongest Bragg peak is over half a perfect crystal's. Glassy ones have 0.15 to 0.4 of it, and some lie between.", "The hybrid's gaps of these glasses can miss those of real films by about 2 eV either way. Silica's is 9.9 eV against a measured 8.9 (Afanas'ev and Stesmans, 2000)."], "quench_ps": 13.8, "partly_crystallised": false, "density_g_cm3": 5.397, "optical_permittivity_zz": 3.657, "gap_ev": {"r2scan": 3.388, "hse06": 4.287, "dielectric_dependent_pbe0": 5.224, "dielectric_dependent_pbe0_with_vibrations": 5.056}, "cations": {"Al": {"anions_around": 4.344, "median_bond_angstrom": 1.824}, "Hf": {"anions_around": 5.929, "median_bond_angstrom": 2.119}}, "largest_force_left_ev_angstrom": 0.034, "structure_from_learned_potential": {"lattice_angstrom": [[11.114, 0.0, 0.0], [0.0, 11.114, 0.0], [0.0, 0.0, 11.114]], "sites_fractional": [["Hf", 0.3934, 0.2577, 0.3756], ["Al", 0.4243, 0.6628, 0.8278], ["Al", 0.7003, 0.0318, 0.0862], ["Al", 0.4754, 0.9354, 0.6973], ["Al", 0.7957, 0.2447, 0.9178], ["O", 0.6575, 0.3777, 0.6692], ["O", 0.0405, 0.1855, 0.2113], ["N", 0.2167, 0.1713, 0.4446], ["Al", 0.8567, 0.6526, 0.2745], ["Hf", 0.9394, 0.3373, 0.1962], ["O", 0.4023, 0.7178, 0.4443], ["O", 0.1159, 0.9678, 0.5955], ["Al", 0.4682, 0.5104, 0.133], ["O", 0.8847, 0.2821, 0.7914], ["O", 0.0448, 0.0969, 0.7656], ["O", 0.2792, 0.6554, 0.8868], ["O", 0.5465, 0.9547, 0.1028], ["O", 0.9239, 0.6495, 0.4202], ["O", 0.4077, 0.3286, 0.54], ["Al", 0.5474, 0.251, 0.0177], ["O", 0.9475, 0.9225, 0.895], ["Al", 0.4597, 0.883, 0.9853], ["Al", 0.5602, 0.686, 0.3697], ["Al", 0.2003, 0.9031, 0.1782], ["O", 0.32, 0.8534, 0.0458], ["O", 0.1042, 0.9138, 0.0439], ["Hf", 0.1768, 0.5362, 0.9957], ["N", 0.1636, 0.7477, 0.5311], ["O", 0.7303, 0.5174, 0.8718], ["Al", 0.7048, 0.4919, 0.564], ["O", 0.7697, 0.0911, 0.9519], ["Al", 0.4425, 0.6534, 0.5804], ["Al", 0.0948, 0.0043, 0.894], ["O", 0.7216, 0.7586, 0.7952], ["O", 0.6341, 0.9693, 0.7311], ["N", 0.4227, 0.1458, 0.0186], ["N", 0.2393, 0.7734, 0.2645], ["Hf", 0.9644, 0.8043, 0.5058], ["O", 0.4053, 0.2539, 0.8018], ["Hf", 0.3524, 0.3804, 0.6928], ["O", 0.8381, 0.2227, 0.2953], ["Al", 0.6783, 0.8503, 0.2191], ["O", 0.3468, 0.045, 0.6775], ["Al", 0.178, 0.1303, 0.2799], ["Al", 0.9658, 0.5925, 0.6953], ["N", 0.2746, 0.2836, 0.2312], ["O", 0.2833, 0.0398, 0.1951], ["O", 0.54, 0.9459, 0.5417], ["N", 0.9068, 0.9883, 0.4762], ["Al", 0.189, 0.5857, 0.5215], ["Al", 0.3157, 0.6339, 0.2669], ["O", 0.7714, 0.8124, 0.5439], ["O", 0.473, 0.5901, 0.2736], ["O", 0.6449, 0.295, 0.9008], ["O", 0.4572, 0.3738, 0.0517], ["O", 0.5494, 0.8438, 0.3183], ["Al", 0.9814, 0.0576, 0.6188], ["Hf", 0.6578, 0.1939, 0.3139], ["O", 0.997, 0.5095, 0.8343], ["O", 0.5955, 0.5713, 0.0691], ["O", 0.4403, 0.7624, 0.6994], ["O", 0.7057, 0.6999, 0.278], ["O", 0.4393, 0.9676, 0.8556], ["N", 0.7549, 0.997, 0.2405], ["N", 0.4881, 0.1003, 0.3212], ["Hf", 0.0851, 0.2668, 0.8065], ["O", 0.9805, 0.2139, 0.569], ["O", 0.0902, 0.9813, 0.285], ["Al", 0.7179, 0.706, 0.644], ["Al", 0.1102, 0.2817, 0.5043], ["Al", 0.2649, 0.8052, 0.4184], ["N", 0.1931, 0.1479, 0.9191], ["O", 0.0498, 0.5161, 0.5711], ["O", 0.06, 0.3762, 0.3755], ["O", 0.2322, 0.5333, 0.372], ["O", 0.9261, 0.7829, 0.2159], ["O", 0.8341, 0.05, 0.6934], ["Al", 0.4736, 0.9563, 0.4011], ["Al", 0.2087, 0.793, 0.9526], ["Al", 0.1925, 0.4284, 0.2527], ["Hf", 0.8033, 0.267, 0.6089], ["O", 0.8112, 0.5788, 0.6531], ["N", 0.9816, 0.7573, 0.6813], ["O", 0.4795, 0.5119, 0.7913], ["Hf", 0.776, 0.9332, 0.8439], ["O", 0.0847, 0.4305, 0.127], ["N", 0.8199, 0.3997, 0.4951], ["N", 0.7433, 0.8533, 0.0293], ["O", 0.3227, 0.9472, 0.4489], ["O", 0.1803, 0.8789, 0.8214], ["O", 0.6466, 0.1859, 0.1246], ["O", 0.178, 0.3177, 0.6568], ["Al", 0.9459, 0.486, 0.4343], ["Al", 0.1326, 0.8261, 0.6787], ["Al", 0.6159, 0.4264, 0.8141], ["Hf", 0.7211, 0.9858, 0.5622], ["N", 0.602, 0.6215, 0.5373], ["O", 0.5519, 0.3325, 0.3238], ["O", 0.5125, 0.7444, 0.9303], ["O", 0.8853, 0.4956, 0.2673], ["N", 0.2961, 0.5301, 0.1331], ["O", 0.2113, 0.3846, 0.9011], ["O", 0.8619, 0.6298, 0.0216], ["Al", 0.251, 0.0464, 0.5497], ["Al", 0.436, 0.064, 0.1626], ["O", 0.8694, 0.3504, 0.0203], ["O", 0.6992, 0.1592, 0.4993], ["Al", 0.3542, 0.1068, 0.8459], ["Hf", 0.6847, 0.6782, 0.9664], ["Al", 0.8746, 0.4949, 0.9344], ["Hf", 0.922, 0.0495, 0.3049], ["Hf", 0.2915, 0.2701, 0.0408], ["Hf", 0.9444, 0.7997, 0.0428], ["O", 0.0893, 0.6938, 0.0015], ["O", 0.3174, 0.5549, 0.6167]]}, "structure_after_r2scan": {"lattice_angstrom": [[11.18, -0.015, -0.045], [-0.015, 11.241, 0.084], [-0.045, 0.084, 10.867]], "sites_fractional": [["Hf", 0.3921, 0.2547, 0.3765], ["Al", 0.4252, 0.6629, 0.8315], ["Al", 0.6936, 0.0344, 0.0881], ["Al", 0.4765, 0.9352, 0.6979], ["Al", 0.7944, 0.2458, 0.9227], ["O", 0.6619, 0.3808, 0.6696], ["O", 0.0408, 0.1857, 0.2096], ["N", 0.2164, 0.1672, 0.4427], ["Al", 0.8577, 0.6515, 0.271], ["Hf", 0.9427, 0.3375, 0.2022], ["O", 0.4041, 0.7173, 0.4425], ["O", 0.1148, 0.9646, 0.5908], ["Al", 0.4661, 0.5078, 0.1318], ["O", 0.8874, 0.2782, 0.795], ["O", 0.0467, 0.0928, 0.7633], ["O", 0.2784, 0.6573, 0.8861], ["O", 0.5431, 0.9619, 0.0988], ["O", 0.9242, 0.6491, 0.4213], ["O", 0.4027, 0.3296, 0.5407], ["Al", 0.5441, 0.2531, 0.0132], ["O", 0.946, 0.9237, 0.8989], ["Al", 0.459, 0.8807, 0.9883], ["Al", 0.5604, 0.6853, 0.3666], ["Al", 0.2008, 0.903, 0.1818], ["O", 0.3201, 0.8518, 0.0485], ["O", 0.1055, 0.9118, 0.0459], ["Hf", 0.1714, 0.5366, 0.9868], ["N", 0.1665, 0.7451, 0.5344], ["O", 0.733, 0.5213, 0.8746], ["Al", 0.709, 0.4944, 0.5627], ["O", 0.7687, 0.0919, 0.9538], ["Al", 0.4456, 0.6525, 0.582], ["Al", 0.0958, 0.0026, 0.8951], ["O", 0.7208, 0.7598, 0.7961], ["O", 0.6333, 0.9736, 0.7334], ["N", 0.4192, 0.1498, 0.0157], ["N", 0.2338, 0.7686, 0.2644], ["Hf", 0.9653, 0.8059, 0.4999], ["O", 0.4065, 0.2545, 0.8022], ["Hf", 0.347, 0.3816, 0.696], ["O", 0.8367, 0.2213, 0.2926], ["Al", 0.6893, 0.8479, 0.2203], ["O", 0.3495, 0.0453, 0.6742], ["Al", 0.1777, 0.1282, 0.2764], ["Al", 0.9655, 0.5958, 0.6969], ["N", 0.2733, 0.2827, 0.2285], ["O", 0.2837, 0.0379, 0.1954], ["O", 0.5419, 0.941, 0.5412], ["N", 0.9054, 0.9903, 0.4747], ["Al", 0.1893, 0.5848, 0.5235], ["Al", 0.3136, 0.6324, 0.2646], ["O", 0.7734, 0.8146, 0.5405], ["O", 0.4705, 0.5906, 0.2713], ["O", 0.6464, 0.2987, 0.9004], ["O", 0.4558, 0.3742, 0.0487], ["O", 0.5542, 0.842, 0.3143], ["Al", 0.9808, 0.0551, 0.6168], ["Hf", 0.6558, 0.1963, 0.3135], ["O", 0.9953, 0.5167, 0.8434], ["O", 0.5945, 0.5655, 0.0679], ["O", 0.4426, 0.7622, 0.7006], ["O", 0.7071, 0.6961, 0.2768], ["O", 0.4382, 0.9668, 0.8569], ["N", 0.7517, 0.9994, 0.2445], ["N", 0.4884, 0.0998, 0.3222], ["Hf", 0.083, 0.261, 0.8021], ["O", 0.9796, 0.2124, 0.5681], ["O", 0.09, 0.9813, 0.2861], ["Al", 0.7196, 0.7074, 0.642], ["Al", 0.1109, 0.2757, 0.5016], ["Al", 0.2675, 0.8017, 0.4196], ["N", 0.1915, 0.1492, 0.9192], ["O", 0.0504, 0.5185, 0.575], ["O", 0.0598, 0.3745, 0.3755], ["O", 0.2304, 0.5314, 0.3716], ["O", 0.9217, 0.791, 0.224], ["O", 0.8358, 0.0438, 0.6945], ["Al", 0.4755, 0.9516, 0.3977], ["Al", 0.2085, 0.7918, 0.9556], ["Al", 0.1957, 0.429, 0.2476], ["Hf", 0.8036, 0.2683, 0.6085], ["O", 0.8127, 0.582, 0.6522], ["N", 0.9807, 0.7591, 0.6801], ["O", 0.4824, 0.5155, 0.7944], ["Hf", 0.7743, 0.9345, 0.8468], ["O", 0.0856, 0.4279, 0.1202], ["N", 0.822, 0.4014, 0.4936], ["N", 0.7421, 0.8525, 0.0356], ["O", 0.3245, 0.9433, 0.4459], ["O", 0.179, 0.8792, 0.8222], ["O", 0.6427, 0.187, 0.1227], ["O", 0.1772, 0.3145, 0.6525], ["Al", 0.9492, 0.4875, 0.4357], ["Al", 0.1319, 0.8245, 0.6785], ["Al", 0.6185, 0.4318, 0.815], ["Hf", 0.721, 0.9858, 0.5603], ["N", 0.6042, 0.6225, 0.5362], ["O", 0.5479, 0.3311, 0.3214], ["O", 0.5123, 0.7439, 0.9367], ["O", 0.8922, 0.498, 0.2657], ["N", 0.2939, 0.5276, 0.1293], ["O", 0.2117, 0.3878, 0.8882], ["O", 0.8609, 0.6312, 0.035], ["Al", 0.2509, 0.0406, 0.5465], ["Al", 0.4341, 0.0663, 0.1603], ["O", 0.8662, 0.3522, 0.0254], ["O", 0.6992, 0.16, 0.501], ["Al", 0.3577, 0.107, 0.8466], ["Hf", 0.6841, 0.6781, 0.9706], ["Al", 0.8732, 0.4983, 0.9448], ["Hf", 0.9213, 0.0506, 0.3013], ["Hf", 0.2907, 0.2757, 0.0347], ["Hf", 0.9457, 0.8008, 0.0462], ["O", 0.0886, 0.6941, 0.004], ["O", 0.3197, 0.5552, 0.6182]]}, "run_times": ["r²SCAN and HSE06 on the channel in our DFT code, 2 runs (3 to 12 atoms): 8 to 30 s each on 16 vCPUs (AMD EPYC, Intel Xeon).", "melt and quench of the film with PET-MAD, 16 runs (144 atoms): 1,880 to 2,794 s each on 4 vCPUs (AMD EPYC).", "relaxation of the sheet on the film with PET-MAD and D3, 16 runs (180 atoms): 492 to 664 s each on 4 vCPUs (AMD EPYC).", "r²SCAN+rVV10 relaxation of the stack in our DFT code, 16 runs (180 atoms): 69 to 248 s each on 16 vCPUs (AMD EPYC, Intel Xeon).", "melt, quench and vibrations of the glass with PET-MAD, on its energy's gradient, 6 runs (115 atoms): 2,411 to 4,238 s each on 4 vCPUs (AMD EPYC, Intel Xeon).", "r²SCAN relaxation of the glass in our DFT code, 6 runs (115 atoms): 141 to 398 s each on 16 vCPUs (AMD EPYC, Intel Xeon).", "levels of the glass in our DFT code, once with HSE06 and twice with dielectric-dependent PBE0, 6 runs (115 atoms): 273 to 461 s each on 16 vCPUs (AMD EPYC)."]}